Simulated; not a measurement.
{"formula": "KAgHgBr6", "space_group": "P1", "property": "refractive index and optical absorption", "method": {"name": "r²SCAN+rVV10 by independent particles, moved to HSE06's gap, without excitons, local fields, phonons or spin–orbit coupling", "program": "dft", "known_error": "In our tests on 54 crystals with direct gaps over 1.2 eV, it missed the refractive index measured below the gap by 3% on average, while Abbe numbers were about a quarter too high, and absorption near the edge was often only half the measured."}, "notes": ["Local fields, which are strong in a molecule or a molecular ion, would lower the index most along its bonds, and can halve the birefringence. If p, d or f levels of Hg form a band edge, spin–orbit coupling mixes them, which can brighten a weak or forbidden transition, though not one that parity forbids, and can shrink the spread between polarisations.", "The onsets share the error of HSE06's gap. In our tests on 80 compounds of Cu or Ag, HSE06 missed the measured gap by 0.35 eV on average, and was usually too narrow.", "Coordinates of k are in the reciprocal axes of the conventional cell.", "The remaining notes are on the crystal's structure and ground state.", "The gap of a halide in r²SCAN+rVV10 is typically 25 to 35% too narrow, by our tests."], "caution": "Some of these results are doubtful; see the notes after them.", "values": {"refractive_index_at_long_wavelengths": 2.2, "electronic_permittivity": 4.84, "refractive_index_at_589_nm": 2.47, "refractive_index_at_589_nm_by_polarisation": {"at 50° from a": 1.89, "at 34° from b": 2.13, "at 45° from a": 3.18}, "birefringence_at_long_wavelengths": 0.814, "birefringence_at_589_nm": 1.293, "abbe_number": null, "onset_of_direct_absorption_at_1_per_μm_eV": 2.65, "onset_above_band_gap_eV": 0.08, "onset_of_direct_absorption_at_10_per_μm_eV": 2.7, "direct_absorption_at_589_nm_per_μm": 0, "efficiency_of_an_ideal_solar_cell_0.5_μm_thick_by_direct_absorption_percent": 9.4}, "structure": {"cell": {"a": 5.227, "b": 7.322, "c": 7.73, "alpha": 78.55, "beta": 84.23, "gamma": 74.64}, "sites": [["K", "1a", 0, 0, 0], ["Ag", "1a", 1.0076, 0.5452, 0.4315], ["Hg", "1a", 0.5042, 0.0489, 0.5102], ["Br", "1a", 0.3224, 0.4998, 0.1089], ["Br", "1a", 0.4175, 0.2179, 0.7659], ["Br", "1a", 0.6606, 0.6177, 0.9027], ["Br", "1a", 0.5613, 0.8441, 0.2797], ["Br", "1a", 1.0278, 0.7539, 0.6628], ["Br", "1a", 0.9437, 0.2353, 0.353]], "relaxed_in": "r²SCAN+rVV10", "starting_structure": "a calculated one from the Alexandria database"}, "ground_state": {"method": "r²SCAN+rVV10", "program": "dft", "energy_above_hull_meV_per_atom": 57, "magnetic_order": "none"}, "notes_on_the_results": {"notes": ["Every transition is moved up by 0.75 eV, which makes the least direct gap 2.65 eV, as in HSE06. The band gap in HSE06 is 2.57 eV, and without phonons nothing is absorbed between the two.", "The transition across r²SCAN+rVV10's least direct gap, at a point near k = (0.18, 0.12, −0.22), is weak: its Kane energy 2|p|²/m is 0.93 eV, as a mean over polarisations. The first transition at that point whose mean Kane energy is 1 eV or more lies 2.37 eV higher. But absorption is strong just above that gap, so the transition across the least direct gap doesn't describe the edge.", "Some polarisation reaches 1 per μm at 2.65 eV, and at 2.98 eV all of them do, a spread of 0.33 eV. The first polarisation lies at 54° from c and the last at 33° from c, 86° apart.", "Up to 10 eV, the mean ε₂, smoothed by 0.1 eV, has peaks of 4.8 at 2.9 eV, 6.7 at 3.5 eV and 4.2 at 8.1 eV.", "The mean index rises by 0.4572 from 656 to 486 nm, for an Abbe number of 3.2, which doesn't count, since the crystal absorbs at or near those wavelengths.", "Sunlight (AM1.5G) offers 5.4 mA/cm² above the band gap of 2.57 eV, of which a film 500 nm thick on a mirror, with no reflection at its front, absorbs 4.5 by direct transitions. With only the radiative loss of a perfect absorber with that gap, a film's efficiency would be 9.4%.", "Spin–orbit coupling, which is left out, narrows the least direct gap by 0.08 eV, and may move the onsets by as much.", "The remaining notes are on the crystal's structure and ground state.", "The crystal's relaxation moved far from the starting structure."]}, "run_times": {"this_property": ["HSE06 single point with band energies (9 atoms, 40 k-points, bands at 7 k-points): 39 s on 16 vCPUs (Intel Xeon).", "r²SCAN+rVV10 single point with independent-particle optics (9 atoms, 72 k-points, 36-point k-mesh for the optics, 94 bands, k·p interpolation between the k-points): 84 s on 4 vCPUs (Intel Xeon).", "r²SCAN+rVV10 single point with independent-particle optics (9 atoms, 72 k-points, 1 k-point for the optics, 18 empty bands): 64 s on 4 vCPUs (Intel Xeon).", "Together these used 20 vCPU-minutes."]}}